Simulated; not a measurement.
{"formula": "Cs6AgAu2Br3", "space_group": "C2/m", "property": "electric field gradients and quadrupole couplings", "method": {"name": "r²SCAN+rVV10", "program": "dft", "known_error": "These runs use's own PAW data, which differ from the ground state's."}, "notes": ["The gradients are for atoms at rest. Vzz is the tensor's principal value of largest size. A coupling is the size of eQVzz/h, for the isotope's tabulated quadrupole moment Q (Stone, IAEA, INDC(NDS)-0833, 2021). A site's number counts its element's sites in the structure's order.", "Spin–orbit coupling is left out, which can move the gradients at and beside Au. In our tests it moved some heavy elements' by next to nothing, and Bi's in Bi₂Se₃ by over half.", "The remaining notes are on the crystal's structure and ground state.", "r²SCAN+rVV10 puts Cu's and Ag's filled d levels too high, so such a compound's gap is typically 0.6 to 1.1 eV too narrow, and can close."], "caution": "Some of these results are doubtful; see the notes after them.", "structure": {"cell": {"a": 8.811, "b": 15.262, "c": 8.948, "beta": 109.17}, "sites": [["Cs", "4i", 0.2562, 0, 0.7484], ["Cs", "8j", 0.2453, 0.33, 0.7464], ["Ag", "2a", 0, 0, 0], ["Au", "4g", 0, 0.3326, 0], ["Br", "2d", 0, 0.5, 0.5], ["Br", "4h", 0, 0.1639, 0.5]], "relaxed_in": "r²SCAN+rVV10", "starting_structure": "a calculated one from the Alexandria database"}, "values": {"sites": {"Cs1": {"Vzz_1e21_V_per_m2": 0.75, "asymmetry": 0.98, "isotope": "133Cs", "quadrupole_coupling_size_MHz": 0.062, "highest_NQR_line_MHz": 0.012}, "Cs2": {"Vzz_1e21_V_per_m2": 0.63, "asymmetry": 0.48, "isotope": "133Cs", "quadrupole_coupling_size_MHz": 0.052, "highest_NQR_line_MHz": 0.011}, "Ag": {"Vzz_1e21_V_per_m2": 0.149, "asymmetry": 0.14}, "Au": {"Vzz_1e21_V_per_m2": 0.99, "asymmetry": 0.02, "Vzz_axis": "at 54° to its shortest bond (to Cs)", "isotope": "197Au", "quadrupole_coupling_size_MHz": 13.1, "highest_NQR_line_MHz": 6.53}, "Br1": {"Vzz_1e21_V_per_m2": -0.67, "asymmetry": 0.75, "isotope": "79Br", "quadrupole_coupling_size_MHz": 4.99, "highest_NQR_line_MHz": 2.72}, "Br2": {"Vzz_1e21_V_per_m2": 0.33, "asymmetry": 0.81, "isotope": "79Br", "quadrupole_coupling_size_MHz": 2.5, "highest_NQR_line_MHz": 1.38}}}, "ground_state": {"method": "r²SCAN+rVV10", "program": "dft", "energy_above_hull_meV_per_atom": 106, "magnetic_order": "none"}, "notes_on_the_results": {"notes": ["By Löwdin's projections in the DFT code, Au's d orbitals hold 9.83 electrons, and dxy + dx²−y² − (dxz + dyz)/2 − dz² is 0.00, with z along the axis of Vzz. These counts move charge from anions to cations, so they compare only between sites with like neighbours, and to about 0.03 electron. A positive imbalance makes Vzz more positive, but uneven p orbitals, which aren't counted, often outweigh it.", "The gradient at Au is less sure than the known error says. Those of linear gold(I) were 11 to 38% too small, and those of square-planar gold(III) up to 1.9 mm/s off, most of all where the measured one is near zero.", "Where the asymmetry is near 1, Vzz's sign and axis say little."]}, "run_times": {"this_property": ["r²SCAN+rVV10 single point with electric field gradients (12 atoms, 80 k-points): 70 s on 4 vCPUs (Intel Xeon).", "r²SCAN+rVV10 single point (12 atoms, 80 k-points): 37 s on 16 vCPUs (Intel Xeon).", "Together these used 15 vCPU-minutes."]}}